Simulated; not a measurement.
{"formula": "Hf2VSe6", "space_group": "C2/m", "property": "magnetic moments under pressure", "method": {"name": "r²SCAN+rVV10, from cells of slightly less and more volume with the shape and atoms relaxed, at 0 K", "program": "dft", "known_error": "In our tests of r²SCAN on three strongly magnetic metals, the net moment's fall with pressure was within 12% of the measured one in two of them, but three times too small in YFe₂, and in 29 crystals whose d ln m/d ln V was 1 or more, another meta-GGA found no magnetic order in half, and typically differed by a factor of two in the rest."}, "notes": ["Its molecules, chains or layers are only weakly bound to one another, so the modulus, and any slope per GPa, is rough.", "The values leave out spin–orbit coupling.", "The remaining notes are on the crystal's structure and ground state.", "Without a U, r²SCAN+rVV10 can turn an insulating sulfide or selenide with moments into a metal, as r²SCAN did GaV₄S₈ in our tests, though most such metals had no gap in HSE06 either.", "r²SCAN+rVV10 can give a metal moments that are too large, or that the real one lacks, and can choose the wrong order."], "caution": "The crystal's structure or ground state is in some doubt; see the notes after the results.", "structure": {"cell": {"a": 16.372, "b": 3.656, "c": 7.651, "beta": 106.96}, "sites": [["Hf", "4i", 0.3372, 0, 0.6728], ["V", "2a", 0, 0, 0], ["Se", "4i", 0.1631, 0, 0.0789], ["Se", "4i", 0.1654, 0, 0.5816], ["Se", "4i", 0.5041, 0, 0.7697]], "relaxed_in": "r²SCAN+rVV10", "starting_structure": "a calculated one from the Alexandria database"}, "values": {"log_moment_slope_with_log_volume": -0.12, "hydrostatic_bulk_modulus_GPa": 26.6}, "ground_state": {"method": "r²SCAN+rVV10", "program": "dft", "energy_above_hull_meV_per_atom": 57, "magnetic_order": "ferromagnetic", "kind_of_order_is_decided_in_this_method": false}, "notes_on_the_results": {"notes": ["With 2% less and more volume (steps of 0.02 in ln V), and the shape and atoms relaxed, in the same magnetic order, the pressure changes by +0.59 and −0.48 GPa, which is a bulk modulus of 26.6 GPa. Each 1% of volume changes a by 0.49%, b by 0.15% and c by 0.53%, and the angles too.", "The integral of the spin density's size, which is 0.24 μB per atom, changes by +0.27% when squeezed and by −0.21% when stretched, so d ln m/d ln V is −0.12. The net moment changes by +0.014 and −0.005 μB per formula unit.", "The remaining notes are on the crystal's structure and ground state.", "The magnetic order is undecided, since the lowest states are too close to rank with confidence."]}, "run_times": {"this_property": ["r²SCAN+rVV10 relaxation in a fixed cell, 9 runs (9 atoms, 450 k-points, spin-polarised): from 62 s (2 steps) to 4.8 min (5 steps) on 16 vCPUs (Intel Xeon), summing to 17 min."]}}